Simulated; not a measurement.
{"formula": "Sr3Pt2Ge4", "space_group": "C2/m", "property": "plasma frequency and Fermi velocity", "method": {"name": "r²SCAN", "program": "The DFT code and BoltzTraP2 26.3.1", "known_error": "In our tests on 28 metals, its plasma frequencies missed the measured ones by 13% in the median and were mostly too high, most of all in the magnets Fe and FeSn, at 1.7 and 2.6 times the measured."}, "notes": ["BoltzTraP2 interpolated the bands from 845 irreducible k-points. The sums over the Fermi surface are at 300 K, without spin–orbit coupling. The plasma frequency is Drude's, unscreened. All electrons are taken to have one mean free path λ, which isn't calculated. Correlations that make electrons heavier are left out."], "structure": {"cell": {"a": 11.609, "b": 4.347, "c": 8.953, "beta": 108.67}, "sites": [["Sr", "2a", 0, 0, 0], ["Sr", "4i", 0.3894, 0, 0.3144], ["Pt", "4i", 0.3261, 0, 0.6859], ["Ge", "4i", 0.138, 0, 0.4229], ["Ge", "4i", 0.2798, 0, 0.9353]], "relaxed_in": "r²SCAN", "starting_structure": "a calculated one from the Alexandria database"}, "values": {"plasma_frequency_eV": 3.19, "rms_fermi_velocity_1e5_m_per_s": 4.94, "resistivity_times_mean_free_path_1e-16_ohm_m2": 25.2, "lowest_plasma_frequency_eV": 2.05, "highest_plasma_frequency_eV": 4.1, "resistivity_times_mean_free_path_along_best_axis_1e-16_ohm_m2": 16.2, "resistivity_times_mean_free_path_along_worst_axis_1e-16_ohm_m2": 54.4}, "ground_state": {"method": "r²SCAN", "program": "dft", "energy_above_hull_meV_per_atom": 75, "magnetic_order": "none"}, "notes_on_the_results": {"notes": ["The plasma frequency is 4.10 eV along b, 3.08 at 2° from c and 2.05 at 2° from the normal to the bc plane, with a root mean square of 3.19. On their own k-mesh, these sums have 0.38 states per eV and atom at the Fermi level.", "The resistivity times λ is 16.2 × 10⁻¹⁶ Ω m² along b, 25.8 at 4° from c and 54.4 at 4° from the normal to the bc plane, with a harmonic mean of 25.2.", "The remaining notes are on the crystal's structure and ground state.", "Another structure of this formula, one from Alexandria in space group C2/m too but with its atoms arranged differently, lies 58 meV per atom below the crystal."]}, "run_times": {"this_property": ["r²SCAN single point with band energies, 5 runs (9 atoms, 240 k-points): from 17 s (bands at 109 k-points) to 35 s (bands at 264 k-points) on 16 vCPUs (Intel Xeon), summing to 2.1 min.", "BoltzTraP2, band interpolation and Boltzmann transport, 3 runs (9 atoms, 5 bands): from 4 s (109 irreducible k-points) to 7 s (845 irreducible k-points) on 4 vCPUs (AMD EPYC), summing to 15 s.", "Together these used 35 vCPU-minutes."]}}